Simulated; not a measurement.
{"formula": "BaB6", "space_group": "Pm-3m", "property": "the elastic constants, and the bulk, shear and Young's moduli", "method": {"name": "small strains, starting from the crystal as relaxed in revTPSS", "program": "VASP 6.6.1", "run_in": "revTPSS", "as_run": ["VASP strained the relaxed crystal, in revTPSS."], "in_general": "The cell is strained slightly along each independent direction, its atoms are relaxed, and the elastic constants are read from the stresses, in the ground state's own method and magnetic order. The moduli are Hill's means for a dense polycrystal at 0 K. They say how a perfect crystal gives at first, and nothing of when it yields or breaks. Our DFT code, VASP or ABINIT gives the forces and stresses, and our own scripts fit the constants to them. Outside our DFT code they also relax the atoms, and they correct VASP's stress for its cutoff."}, "notes": ["VASP strained the relaxed crystal, in revTPSS."], "values": {"bulk_modulus_in_GPa": 148, "shear_modulus_in_GPa": 137, "Young's_modulus_in_GPa": 314}, "structure": {"cell": {"a": 4.248}, "sites": [["Ba", "1a", 0, 0, 0], ["B", "6f", 0.2043, 0.5, 0.5]], "relaxed_in": "revTPSS", "starting_structure": "a measured one from the Crystallography Open Database"}, "notes_on_the_results": {"notes": ["Elastic constants in GPa (atoms relaxed under strains of about 1%): C₁₁ = 396, C₁₂ = 24.6, C₄₄ = 112.", "A polycrystal, by Hill's mean: bulk modulus 148 GPa, shear modulus 137 GPa, Young's modulus 314 GPa, Poisson's ratio 0.15."]}, "run_times": {"this_calculation": ["The learned potential PET-OMat, finite-difference Hessian to precondition DFT's relaxation, 2 runs (7 atoms): 11 to 12 s each on 4 vCPUs (AMD EPYC).", "VASP, revTPSS relaxation in a fixed cell for the elastic constants, 2 runs (7 atoms, 16×16×16 k-mesh, 3 steps): 5.0 to 6.5 min each on 16 vCPUs.", "Together these used 3.1 vCPU-hours."]}}